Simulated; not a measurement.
{"material": "amorphous Ta₀.₈La₀.₂O₁.₉₇N₀.₂₂ on monolayer WSe₂", "family": "amorphous insulators on monolayer channels", "design": {"channel": "WSe2", "host": "Ta", "guest": "La", "share": 0.2, "nitrogen": 0.1}, "what": "one periodic stack of amorphous Ta₀.₈La₀.₂O₁.₉₇N₀.₂₂ and monolayer WSe₂, with two interfaces", "formula": "La7Ta29W12H8N8O75Se24", "method": "A stack is periodic, with one perfect trigonal prismatic sheet of 12 formula units between the two faces of a film of the insulator. The film was melted and quenched alone by the learned potential PET-MAD, with every mass set to 25 u, and four hydrogens on each face, which extra anions balance (two H₂O in an oxide). Restraints kept it within 21 Å, the anions apart, and each hydrogen on an anion near its face. That potential, with D3's dispersion, laid the sheet on the film and set the stack's height. Then r²SCAN+rVV10 relaxed its atoms for up to about eight steps at Γ, and r²SCAN at one other k-point lined up the sheet and the film's middle by the potentials at their atoms. The insulator's edges are medians over 6 cells of the glass alone, which PET-MAD quenched and r²SCAN relaxed. They are from PBE0 with 1/ε∞ of exact exchange, in one snapshot of PET-MAD's zero-point and 300 K vibrations. The sheet is cut from the 2H crystal, as r²SCAN+rVV10 relaxes that. Its edges are the free sheet's in HSE06, each moved as spin–orbit coupling moves r²SCAN's. The code is our DFT code, but for the crystal, the spin–orbit shifts and the glass's ε∞, which are VASP's.", "check_against_measurements": {"summary": "This method failed its check, against 20 barriers for holes by photoemission on MoS₂ and WS₂ of one or more layers. A change of insulator was 1.31 eV off (root mean square), where 0.5 was allowed and predicting no change gives 1.28. The values were 1.0 eV off, and the worst, one each of TiO₂ and ZnO, 2.5 eV. Three changes of channel on silica were 0.95 eV off, against 0.57. Six conduction edges by internal photoemission were from 0.4 eV too low to 1.4 eV too high. These figures are from before hydrogen was tethered to the anions in the melt. The channel's gap, which the barrier for electrons subtracts, is unchecked, as are the density, the permittivity and the bonds.", "properties": {}}, "caveats": ["The barriers rest on the dipoles of the film's faces, which the potential and the assumed amount of hydrogen set, and the standard errors leave that out. The potential feels no long-range field, and nothing keeps a film unpolarised. So a stack's barriers are for the film's middle, between faces whose own can differ by 2 eV. An insulator that is grown on a sheet may meet it quite differently, and its screening of the sheet's gap isn't included.", "A stack has a gap if r²SCAN gives it over 0.3 eV at its one k-point. The others are averaged in, and the mean is unsound if they are the majority.", "By our own rule, a cell is partly crystallised if its cations' strongest Bragg peak is over half a perfect crystal's. Glassy ones have 0.15 to 0.4 of it, and some lie between.", "The hybrid's gaps of these glasses can miss those of real films by about 2 eV either way. Silica's is 9.9 eV against a measured 8.9 (Afanas'ev and Stesmans, 2000).", "The quick quench leaves defects in some films, such as molecules of water, or silicon with under four anions."], "this_stack": {"electron_barrier_ev": 0.777, "hole_barrier_ev": 2.35, "r2scan_gap_at_one_k_point_ev": 1.95}, "mean_of_all_stacks": {"electron_barrier_ev": 0.647, "hole_barrier_ev": 2.483, "percent_with_a_gap": 100.0}, "partly_crystallised": false, "strongest_bragg_peak_of_the_cations": 0.389, "closest_pair_across_without_hydrogen": {"atoms": "Se–O", "angstrom": 3.03}, "hydrogens_on_no_anion": 0, "oxygens_with_two_or_more_hydrogens": 2, "quench_ps": 14.4, "structure_from_learned_potential": {"lattice_angstrom": [[11.424, 0.0, 0.0], [-5.712, 9.894, 0.0], [0.0, 0.0, 26.334]], "sites_fractional": [["W", 0.1597, 0.6431, 0.0705], ["Se", 0.8267, 0.3095, 0.0069], ["Se", 0.8276, 0.3088, 0.1306], ["W", 0.3264, 0.9764, 0.0709], ["Se", 0.9933, 0.6443, 0.0073], ["Se", 0.9929, 0.6422, 0.1339], ["W", 0.1599, 0.1434, 0.0711], ["Se", 0.8263, 0.8094, 0.0082], ["Se", 0.8262, 0.8101, 0.1342], ["W", 0.326, 0.4767, 0.071], ["Se", 0.9936, 0.1419, 0.0073], ["Se", 0.9929, 0.1441, 0.1338], ["W", 0.4927, 0.81, 0.0709], ["Se", 0.1616, 0.4779, 0.0069], ["Se", 0.1591, 0.4766, 0.1338], ["W", 0.4914, 0.3081, 0.0713], ["Se", 0.1596, 0.9765, 0.0079], ["Se", 0.1598, 0.9765, 0.1343], ["W", 0.6595, 0.6438, 0.0713], ["Se", 0.3264, 0.3099, 0.008], ["Se", 0.3259, 0.3101, 0.1345], ["W", 0.8264, 0.9765, 0.0708], ["Se", 0.4937, 0.6433, 0.0078], ["Se", 0.4923, 0.6439, 0.134], ["W", 0.6581, 0.1412, 0.0697], ["Se", 0.3266, 0.8102, 0.0075], ["Se", 0.3259, 0.8097, 0.134], ["W", 0.8274, 0.4775, 0.0701], ["Se", 0.4917, 0.1427, 0.0073], ["Se", 0.4939, 0.1425, 0.1338], ["W", 0.9931, 0.8097, 0.0712], ["Se", 0.6575, 0.4752, 0.0089], ["Se", 0.6601, 0.4758, 0.1337], ["W", 0.9957, 0.3104, 0.0696], ["Se", 0.6595, 0.9745, 0.0074], ["Se", 0.6595, 0.9773, 0.1337], ["O", 0.9409, 0.6408, 0.5143], ["Ta", 0.4179, 0.6895, 0.6587], ["O", 0.7451, 0.0027, 0.5491], ["Ta", 0.7636, 0.1789, 0.3951], ["O", 0.9206, 0.9957, 0.474], ["Ta", 0.0044, 0.772, 0.6947], ["O", 0.6532, 0.062, 0.7901], ["O", 0.4257, 0.8374, 0.3862], ["O", 0.2909, 0.9571, 0.3402], ["O", 0.4816, 0.0482, 0.683], ["Ta", 0.9171, 0.4465, 0.294], ["O", 0.9282, 0.6166, 0.2953], ["O", 0.8831, 0.6825, 0.4269], ["O", 0.4802, 0.7944, 0.829], ["O", 0.392, 0.8002, 0.2879], ["O", 0.5012, 0.5875, 0.6835], ["Ta", 0.889, 0.9104, 0.7518], ["Ta", 0.7038, 0.4758, 0.8609], ["Ta", 0.0621, 0.7049, 0.4523], ["O", 0.5565, 0.4607, 0.8315], ["O", 0.2287, 0.1613, 0.292], ["O", 0.4309, 0.7511, 0.7252], ["O", 0.1561, 0.2593, 0.4796], ["Ta", 0.7582, 0.5962, 0.4967], ["O", 0.1893, 0.0854, 0.5347], ["O", 0.5059, 0.7934, 0.4985], ["La", 0.4132, 0.9278, 0.7612], ["Ta", 0.7598, 0.941, 0.6239], ["Ta", 0.4393, 0.8892, 0.4536], ["O", 0.0845, 0.4633, 0.2925], ["Ta", 0.5481, 0.5002, 0.3302], ["Ta", 0.7376, 0.9148, 0.4896], ["O", 0.5048, 0.0848, 0.2674], ["O", 0.7203, 0.8201, 0.7922], ["Ta", 0.1843, 0.0413, 0.3478], ["O", 0.1807, 0.8493, 0.576], ["La", 0.8248, 0.1605, 0.7272], ["O", 0.257, 0.7725, 0.4696], ["O", 0.4303, 0.5957, 0.5905], ["O", 0.9677, 0.6052, 0.7259], ["O", 0.2381, 0.9735, 0.7906], ["O", 0.8574, 0.5802, 0.8149], ["O", 0.2793, 0.4663, 0.7685], ["N", 0.2327, 0.4549, 0.4134], ["O", 0.961, 0.0931, 0.6077], ["Ta", 0.6555, 0.8922, 0.8475], ["Ta", 0.119, 0.1383, 0.6452], ["La", 0.3998, 0.2717, 0.5685], ["Ta", 0.6086, 0.1899, 0.6376], ["O", 0.1989, 0.5201, 0.5208], ["O", 0.9435, 0.2732, 0.5148], ["O", 0.6735, 0.4925, 0.7328], ["O", 0.7009, 0.2437, 0.4446], ["O", 0.7466, 0.6158, 0.9063], ["O", 0.3231, 0.7721, 0.6215], ["Ta", 0.8625, 0.2374, 0.5821], ["O", 0.7733, 0.7989, 0.599], ["O", 0.2002, 0.8519, 0.6887], ["O", 0.9867, 0.3842, 0.6169], ["Ta", 0.1143, 0.0595, 0.4734], ["N", 0.4249, 0.4817, 0.4916], ["O", 0.2185, 0.5462, 0.6688], ["Ta", 0.6247, 0.2481, 0.2997], ["Ta", 0.8024, 0.4509, 0.746], ["Ta", 0.3887, 0.6014, 0.5242], ["N", 0.4809, 0.3896, 0.3894], ["N", 0.777, 0.3303, 0.247], ["N", 0.216, 0.1461, 0.4073], ["Ta", 0.9196, 0.7155, 0.3548], ["La", 0.2614, 0.6049, 0.3457], ["Ta", 0.6372, 0.1649, 0.8492], ["O", 0.0379, 0.9722, 0.6942], ["O", 0.2488, 0.0779, 0.6339], ["O", 0.6729, 0.9898, 0.4393], ["N", 0.7995, 0.3335, 0.3464], ["O", 0.5723, 0.8439, 0.6332], ["La", 0.5175, 0.6019, 0.7701], ["O", 0.7304, 0.3305, 0.8053], ["O", 0.9422, 0.2429, 0.4119], ["O", 0.4295, 0.5611, 0.3224], ["O", 0.9886, 0.3917, 0.7492], ["O", 0.6765, 0.4457, 0.4551], ["O", 0.798, 0.9547, 0.6956], ["N", 0.0021, 0.8999, 0.3429], ["O", 0.7407, 0.3101, 0.6973], ["O", 0.1092, 0.8929, 0.4576], ["La", 0.6847, 0.5815, 0.6409], ["O", 0.5606, 0.3667, 0.2874], ["O", 0.6635, 0.3138, 0.8968], ["O", 0.7251, 0.6378, 0.3454], ["O", 0.4126, 0.2467, 0.4778], ["O", 0.99, 0.8291, 0.7766], ["O", 0.4626, 0.0824, 0.5877], ["O", 0.4603, 0.056, 0.4535], ["Ta", 0.0734, 0.3797, 0.4635], ["N", 0.7454, 0.1198, 0.6383], ["O", 0.079, 0.6982, 0.3793], ["O", 0.0295, 0.5178, 0.4516], ["O", 0.6759, 0.7954, 0.8962], ["O", 0.6895, 0.0564, 0.8865], ["Ta", 0.3226, 0.361, 0.4351], ["O", 0.0906, 0.2397, 0.6998], ["O", 0.2415, 0.2961, 0.6145], ["Ta", 0.5409, 0.2692, 0.4312], ["O", 0.6636, 0.5161, 0.5534], ["O", 0.5992, 0.5921, 0.2476], ["O", 0.5609, 0.3272, 0.6356], ["O", 0.524, 0.1848, 0.3639], ["O", 0.4594, 0.0752, 0.8417], ["O", 0.7126, 0.7371, 0.4871], ["O", 0.8203, 0.7421, 0.704], ["O", 0.7293, 0.2831, 0.5742], ["O", 0.9355, 0.0725, 0.7816], ["Ta", 0.3043, 0.9404, 0.6244], ["Ta", 0.1484, 0.4184, 0.7212], ["O", 0.9468, 0.6788, 0.6334], ["Ta", 0.4519, 0.9524, 0.3231], ["O", 0.6503, 0.0551, 0.3399], ["La", 0.0937, 0.6143, 0.5926], ["H", 0.7714, 0.3235, 0.2085], ["H", 0.2117, 0.1432, 0.2564], ["H", 0.6153, 0.5433, 0.2209], ["H", 0.543, 0.6242, 0.2327], ["H", 0.7186, 0.6883, 0.9046], ["H", 0.1358, 0.9206, 0.7875], ["H", 0.2647, 0.0239, 0.8219], ["H", 0.9082, 0.679, 0.806]]}, "structure_after_r2scan": {"lattice_angstrom": [[11.424, 0.0, 0.0], [-5.712, 9.894, 0.0], [0.0, 0.0, 26.334]], "sites_fractional": [["W", 0.1377, 0.6083, 0.0633], ["Se", 0.8048, 0.2753, 0.9998], ["Se", 0.8044, 0.2741, 0.1256], ["W", 0.3048, 0.9419, 0.0633], ["Se", 0.9708, 0.6087, 0.9999], ["Se", 0.9715, 0.6081, 0.1271], ["W", 0.1374, 0.108, 0.0634], ["Se", 0.805, 0.7762, 0.0011], ["Se", 0.8053, 0.7761, 0.1275], ["W", 0.3048, 0.442, 0.0635], ["Se", 0.9707, 0.1077, 0.9997], ["Se", 0.9717, 0.1091, 0.127], ["W", 0.4715, 0.7751, 0.0635], ["Se", 0.1386, 0.4421, 0.9998], ["Se", 0.138, 0.4419, 0.1268], ["W", 0.4709, 0.2744, 0.0637], ["Se", 0.1373, 0.9412, 0.0], ["Se", 0.1386, 0.9421, 0.127], ["W", 0.6383, 0.609, 0.0641], ["Se", 0.3047, 0.275, 0.0001], ["Se", 0.304, 0.2747, 0.1269], ["W", 0.8044, 0.9425, 0.0638], ["Se", 0.4725, 0.6088, 0.0], ["Se", 0.4709, 0.6086, 0.1272], ["W", 0.6368, 0.1074, 0.063], ["Se", 0.3048, 0.7751, 0.9999], ["Se", 0.3044, 0.7751, 0.1268], ["W", 0.8048, 0.4423, 0.0634], ["Se", 0.4709, 0.1086, 0.9995], ["Se", 0.4712, 0.1078, 0.1269], ["W", 0.9714, 0.775, 0.0639], ["Se", 0.6372, 0.4421, 0.0009], ["Se", 0.6378, 0.4414, 0.1273], ["W", 0.9722, 0.2751, 0.0631], ["Se", 0.6378, 0.9411, 0.9998], ["Se", 0.6372, 0.9421, 0.127], ["O", 0.9554, 0.6463, 0.5175], ["Ta", 0.4201, 0.699, 0.6615], ["O", 0.7423, 0.0361, 0.549], ["Ta", 0.7699, 0.1802, 0.4045], ["O", 0.9257, 0.0012, 0.4826], ["Ta", 0.0193, 0.7949, 0.6886], ["O", 0.6425, 0.0889, 0.782], ["O", 0.4347, 0.8457, 0.3927], ["O", 0.3012, 0.9796, 0.3478], ["O", 0.4842, 0.065, 0.6805], ["Ta", 0.9305, 0.4496, 0.3012], ["O", 0.9398, 0.6194, 0.304], ["O", 0.9027, 0.698, 0.4327], ["O", 0.5139, 0.8192, 0.8221], ["O", 0.3895, 0.8107, 0.2946], ["O", 0.5098, 0.6131, 0.6927], ["Ta", 0.8589, 0.8904, 0.7473], ["Ta", 0.7008, 0.4844, 0.8552], ["Ta", 0.0832, 0.7263, 0.4594], ["O", 0.5537, 0.4759, 0.8277], ["O", 0.2315, 0.1865, 0.3024], ["O", 0.4074, 0.7592, 0.7254], ["O", 0.1635, 0.2715, 0.4881], ["Ta", 0.771, 0.6044, 0.4988], ["O", 0.1556, 0.1062, 0.556], ["O", 0.5193, 0.7935, 0.5055], ["La", 0.4114, 0.9447, 0.7606], ["Ta", 0.7625, 0.9644, 0.6202], ["Ta", 0.4601, 0.8989, 0.4605], ["O", 0.0995, 0.4714, 0.2998], ["Ta", 0.5601, 0.5038, 0.3374], ["Ta", 0.7416, 0.908, 0.5026], ["O", 0.5142, 0.0917, 0.2738], ["O", 0.7074, 0.7772, 0.7852], ["Ta", 0.1872, 0.0569, 0.3547], ["O", 0.1937, 0.8708, 0.575], ["La", 0.8267, 0.1719, 0.7261], ["O", 0.2761, 0.7857, 0.4777], ["O", 0.447, 0.5848, 0.5955], ["O", 0.9832, 0.6302, 0.7237], ["O", 0.2158, 0.9226, 0.8065], ["O", 0.868, 0.591, 0.8126], ["O", 0.2598, 0.4506, 0.7473], ["N", 0.2401, 0.4555, 0.4164], ["O", 0.956, 0.1175, 0.6027], ["Ta", 0.6965, 0.9253, 0.8393], ["Ta", 0.1202, 0.1369, 0.6341], ["La", 0.4111, 0.3094, 0.5733], ["Ta", 0.6173, 0.214, 0.6384], ["O", 0.2112, 0.5277, 0.5276], ["O", 0.9517, 0.3051, 0.5195], ["O", 0.6969, 0.5117, 0.7265], ["O", 0.7121, 0.2518, 0.4526], ["O", 0.758, 0.6267, 0.9012], ["O", 0.3491, 0.8003, 0.6174], ["Ta", 0.8717, 0.2526, 0.586], ["O", 0.776, 0.8375, 0.576], ["O", 0.2111, 0.8682, 0.6843], ["O", 0.0008, 0.3837, 0.6274], ["Ta", 0.113, 0.0696, 0.4868], ["N", 0.4276, 0.4782, 0.4974], ["O", 0.2297, 0.5648, 0.655], ["Ta", 0.6401, 0.2511, 0.306], ["Ta", 0.8221, 0.4707, 0.7431], ["Ta", 0.4001, 0.6035, 0.5305], ["N", 0.482, 0.3857, 0.3954], ["N", 0.7928, 0.3368, 0.2529], ["N", 0.2051, 0.1475, 0.4172], ["Ta", 0.9333, 0.726, 0.3607], ["La", 0.2791, 0.6156, 0.3509], ["Ta", 0.634, 0.1779, 0.845], ["O", 0.0396, 0.9777, 0.6792], ["O", 0.2752, 0.1061, 0.6344], ["O", 0.681, 0.9908, 0.4476], ["N", 0.8142, 0.3361, 0.3535], ["O", 0.5828, 0.8377, 0.6325], ["La", 0.4726, 0.6083, 0.7802], ["O", 0.7347, 0.35, 0.8032], ["O", 0.9499, 0.2485, 0.4202], ["O", 0.446, 0.5695, 0.3269], ["O", 0.9972, 0.4025, 0.7338], ["O", 0.6837, 0.4506, 0.4587], ["O", 0.8031, 0.9681, 0.6924], ["N", 0.0101, 0.9101, 0.347], ["O", 0.7441, 0.3198, 0.6966], ["O", 0.1275, 0.9128, 0.473], ["La", 0.6712, 0.5932, 0.6423], ["O", 0.576, 0.3714, 0.296], ["O", 0.6558, 0.3246, 0.8925], ["O", 0.7345, 0.6386, 0.3549], ["O", 0.4092, 0.2401, 0.4844], ["O", 0.9939, 0.8509, 0.7669], ["O", 0.479, 0.1113, 0.5847], ["O", 0.4738, 0.0626, 0.4582], ["Ta", 0.084, 0.393, 0.4684], ["N", 0.7372, 0.1251, 0.6379], ["O", 0.101, 0.7277, 0.3861], ["O", 0.0599, 0.5409, 0.4526], ["O", 0.7303, 0.8388, 0.8877], ["O", 0.7021, 0.0763, 0.8779], ["Ta", 0.3246, 0.3596, 0.4396], ["O", 0.0563, 0.2097, 0.6957], ["O", 0.2422, 0.3212, 0.6299], ["Ta", 0.5464, 0.2706, 0.4391], ["O", 0.6706, 0.5316, 0.5555], ["O", 0.6212, 0.5988, 0.2535], ["O", 0.564, 0.3502, 0.6378], ["O", 0.5408, 0.1962, 0.3715], ["O", 0.454, 0.0823, 0.8414], ["O", 0.7181, 0.7338, 0.482], ["O", 0.8235, 0.7567, 0.6954], ["O", 0.7513, 0.3185, 0.5818], ["O", 0.8588, 0.0304, 0.7927], ["Ta", 0.3258, 0.9655, 0.6212], ["Ta", 0.1363, 0.4019, 0.6967], ["O", 0.9561, 0.694, 0.6296], ["Ta", 0.4544, 0.9626, 0.3307], ["O", 0.6551, 0.0644, 0.3466], ["La", 0.1123, 0.6368, 0.594], ["H", 0.7813, 0.3126, 0.2153], ["H", 0.1961, 0.1761, 0.2685], ["H", 0.6331, 0.5468, 0.2272], ["H", 0.5648, 0.6313, 0.2394], ["H", 0.7485, 0.7095, 0.8972], ["H", 0.1231, 0.8997, 0.7944], ["H", 0.2473, 0.9897, 0.8331], ["H", 0.9161, 0.6883, 0.8067]]}, "definitions": "The barrier for holes is the channel's valence edge less the insulator's, and that for electrons is the insulator's conduction edge less the channel's. By our own rule, the glass's valence edge passes over one filled level for every 20 anions, which in oxides usually puts it 0.2 to 0.7 eV under the highest, and with nitrogen can put it further. Its conduction edge passes over up to as many empty levels that are spread over fewer than ten atoms.", "run_times": ["r²SCAN and HSE06 on the channel in our DFT code, 2 runs (3 to 12 atoms): 24 to 45 s each on 16 vCPUs (AMD EPYC, Intel Xeon).", "melt, quench and vibrations of the glass with PET-MAD, 6 runs (96 atoms): 2,032 to 2,554 s each on 4 vCPUs (AMD EPYC).", "r²SCAN relaxation of the glass in our DFT code, 6 runs (96 atoms): 201 to 747 s each on 16 vCPUs (AMD EPYC, Intel Xeon).", "levels of the glass in our DFT code, once with HSE06 and twice with dielectric-dependent PBE0, 6 runs (96 atoms): 239 to 379 s each on 16 vCPUs (AMD EPYC, Intel Xeon).", "melt and quench of the film with PET-MAD, 16 runs (127 atoms): 1,803 to 2,802 s each on 4 vCPUs (AMD EPYC).", "relaxation of the sheet on the film with PET-MAD and D3, 16 runs (163 atoms): 360 to 1,049 s each on 4 vCPUs (AMD EPYC).", "r²SCAN+rVV10 relaxation of the stack in our DFT code, 16 runs (163 atoms): 88 to 225 s each on 16 vCPUs (AMD EPYC, Intel Xeon)."]}